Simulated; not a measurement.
{"formula": "Zr2Pd3Ag", "space_group": "P4mm", "property": "electric field gradients and quadrupole couplings", "method": {"name": "r²SCAN", "program": "our DFT code", "known_error": "In our tests on 74 crystals, 83 quadrupole couplings of various elements lay typically 10% from the measured ones, and within 25% four times in five, though small ones can be far off."}, "notes": ["The gradients are for atoms at rest. Vzz is the tensor's principal value of largest size. A coupling is the size of eQVzz/h, for the isotope's tabulated quadrupole moment Q (Stone, IAEA, INDC(NDS)-0833, 2021). A site's number counts its element's sites in the structure's order."], "caution": "Some of these results are doubtful; see the notes after them.", "values": {"sites": {"Zr1": {"Vzz_1e21_V_per_m2": null}, "Zr2": {"Vzz_1e21_V_per_m2": 2.26, "asymmetry": 0.0, "isotope": "91Zr", "quadrupole_coupling_size_MHz": 9.62, "highest_NQR_line_MHz": 2.89}, "Pd1": {"Vzz_1e21_V_per_m2": -8.22, "asymmetry": 0.0, "Vzz_axis": "along c (along its bonds to Pd and Zr)", "isotope": "105Pd", "quadrupole_coupling_size_MHz": 131, "highest_NQR_line_MHz": 39.4}, "Pd2": {"Vzz_1e21_V_per_m2": -7.35, "asymmetry": 0.0, "Vzz_axis": "along c (along its bonds to Pd and Zr)", "isotope": "105Pd", "quadrupole_coupling_size_MHz": 117, "highest_NQR_line_MHz": 35.2}, "Pd3": {"Vzz_1e21_V_per_m2": -8.39, "asymmetry": 0.0, "Vzz_axis": "along c (along its bonds to Ag and Zr)", "isotope": "105Pd", "quadrupole_coupling_size_MHz": 134, "highest_NQR_line_MHz": 40.2}, "Ag": {"Vzz_1e21_V_per_m2": -4.22, "asymmetry": 0.0}}}, "structure": {"cell": {"a": 3.48, "c": 8.705}, "sites": [["Zr", "1a", 0, 0, 0], ["Zr", "1b", 0.5, 0.5, 0.4818], ["Pd", "1a", 0, 0, 0.3245], ["Pd", "1a", 0, 0, 0.6506], ["Pd", "1b", 0.5, 0.5, 0.1465], ["Ag", "1b", 0.5, 0.5, 0.8165]], "relaxed_in": "r²SCAN", "starting_structure": "a calculated one from the Open Quantum Materials Database"}, "ground_state": {"method": "r²SCAN", "program": "our DFT code", "energy_above_hull_meV_per_atom": 0, "magnetic_order": "none"}, "notes_on_the_results": {"notes": ["In 10²¹ V/m², Vzz comes out as +0.26 (asymmetry 0.00) at Zr1. That isn't given as a value, since it changes much with the k-points.", "By Löwdin's projections, Pd1's d orbitals hold 9.27 electrons, and dxy + dx²−y² − (dxz + dyz)/2 − dz² is +0.02, with z along the axis of Vzz; Pd2's d orbitals hold 9.32 electrons, and dxy + dx²−y² − (dxz + dyz)/2 − dz² is +0.02, with z along the axis of Vzz; Pd3's d orbitals hold 9.23 electrons, and dxy + dx²−y² − (dxz + dyz)/2 − dz² is 0.00, with z along the axis of Vzz. These counts move charge from anions to cations, so they compare only between sites with like neighbours, and to about 0.03 electron. A positive imbalance makes Vzz more positive, but uneven p orbitals, which aren't counted, often outweigh it.", "The gradient at Pd1, Pd2 and Pd3 is what is left of large parts that cancel. In our repeats of gradients over 0.3 × 10²¹ V/m² that passed our other checks, our DFT code's and VASP's sizes differed by over a quarter at 3 of 36 sites of Pd and 12 of 55 of Pt.", "At Zr2 and Ag, a coarser mesh of k-points may change the gradient by up to a quarter, or by 0.04 × 10²¹ V/m² where it is small."]}, "run_times": {"this_property": ["Our DFT code, r²SCAN single point with electric field gradients (6 atoms, 3,888 k-points): 23 s on 16 vCPUs (AMD EPYC).", "Our DFT code, r²SCAN single point with electric field gradients (6 atoms, 1,620 k-points): 37 s on 4 vCPUs (AMD EPYC).", "Our DFT code, r²SCAN single point (6 atoms, 784 k-points): 26 s on 4 vCPUs (AMD EPYC).", "Together these used 10 vCPU-minutes."]}}